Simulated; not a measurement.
{"formula": "Cu2SiS3", "space_group": "Cmc2_1", "property": "refractive index and optical absorption", "method": {"name": "r²SCAN by independent particles, moved to HSE06's gap, without excitons, local fields, phonons or spin–orbit coupling", "program": "dft", "known_error": "In our tests on 54 crystals with direct gaps over 1.2 eV, it missed the refractive index measured below the gap by 3% on average, while Abbe numbers were about a quarter too high, and absorption near the edge was often only half the measured."}, "notes": ["The onsets share the error of HSE06's gap. In our tests on 80 compounds of Cu or Ag, HSE06 missed the measured gap by 0.35 eV on average, and was usually too narrow.", "Coordinates of k are in the reciprocal axes of the conventional cell.", "The remaining notes are on the crystal's structure and ground state.", "r²SCAN puts Cu's and Ag's filled d levels too high, so such a compound's gap is typically 0.6 to 1.1 eV too narrow, and can close."], "values": {"refractive_index_at_long_wavelengths": 2.66, "electronic_permittivity": 7.07, "refractive_index_at_589_nm": 2.87, "refractive_index_at_589_nm_by_polarisation": {"along a": 2.86, "along b": 2.79, "along c": 2.96}, "birefringence_at_long_wavelengths": 0.1, "birefringence_at_589_nm": 0.164, "abbe_number": null, "onset_of_direct_absorption_at_1_per_μm_eV": 2.8, "onset_above_band_gap_eV": 0.41, "onset_of_direct_absorption_at_10_per_μm_eV": 3.17, "direct_absorption_at_589_nm_per_μm": 0, "efficiency_of_an_ideal_solar_cell_0.5_μm_thick_by_direct_absorption_percent": 6.8}, "structure": {"cell": {"a": 10.91, "b": 6.352, "c": 6.043}, "sites": [["Cu", "8b", 0.1614, 0.1637, 0], ["Si", "4a", 0, 0.3309, 0.4711], ["S", "4a", 0, 0.3449, 0.8428], ["S", "8b", 0.1616, 0.1771, 0.3749]], "relaxed_in": "r²SCAN", "starting_structure": "a calculated one from the Materials Project"}, "ground_state": {"method": "r²SCAN", "program": "dft", "energy_above_hull_meV_per_atom": 8, "magnetic_order": "none"}, "notes_on_the_results": {"notes": ["Every transition is moved up by 0.88 eV, which makes the least direct gap 2.63 eV, as in HSE06. The band gap in HSE06 is 2.39 eV, and without phonons nothing is absorbed between the two.", "The transition across r²SCAN's least direct gap, at a point near k = (1, 0.29, 0.21), is weak: its Kane energy 2|p|²/m is 0.10 eV, as a mean over polarisations (0.31 along a, 0.00 along b and 0.00 along c). The first transition at that point whose mean Kane energy is 1 eV or more lies 1.20 eV higher.", "Some polarisation reaches 1 per μm at 2.68 eV, and at 2.87 eV all of them do, a spread of 0.18 eV. By axis, it is first reached at 2.68 eV along a, 2.87 eV along b and 2.81 eV along c.", "Up to 10 eV, the mean ε₂, smoothed, has peaks of 9.6 at 5.2 eV, 7.5 at 7.1 eV and 8.5 at 8.7 eV.", "The mean index rises by 0.2194 from 656 to 486 nm, for an Abbe number of 8.5, which doesn't count, since the crystal absorbs at or near those wavelengths.", "Sunlight (AM1.5G) offers 7.6 mA/cm² above the band gap of 2.39 eV, of which a film 500 nm thick on a mirror, with no reflection at its front, absorbs 3.5. With only the radiative loss of a perfect absorber with that gap, a film's efficiency would be 6.8%."]}, "run_times": {"this_property": ["HSE06 single point with band energies (12 atoms, 60 k-points, bands at 3 k-points): 1.7 min on 16 vCPUs (AMD EPYC).", "r²SCAN single point with independent-particle optics, 2 runs (12 atoms, 96 k-points): 16 s (1 k-point for the optics, 19 empty bands) and 3.3 min (43 empty bands) on 4 vCPUs (AMD EPYC).", "Together these used 42 vCPU-minutes."]}}